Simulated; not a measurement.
{"formula": "Sc4MgFe", "space_group": "F-43m", "property": "Bader charges", "method": {"name": "r²SCAN, with Bader's analysis of the density", "program": "our DFT code", "known_error": "In our tests on over 100 crystals, our DFT code's and VASP's mean charges of an element differed by 0.01 e in the median, and by about 0.3 e at most, in perchlorates, where our DFT code's match a calculation with all the electrons."}, "notes": ["Sites are numbered by element in the order of the structure's list, and are given only where an element's atoms differ by 0.05 e or more.", "A Bader charge is not an oxidation state: in a salt it's usually smaller, and in an alloy it also counts how the atoms share the space.", "Our own script averages the atoms' charges, and gives any maximum of the density on a bond between two like atoms of a non-metal or metalloid to those atoms.", "Electrons between the atoms, as in an electride, count as an atom's unless the density has a maximum there.", "The remaining notes are on the crystal's structure and ground state.", "r²SCAN puts the magnetic metals Cr, Fe and Co too low in energy beside many of their compounds, so one that has been made can seem unstable, most of all where that element is among its competing phases.", "r²SCAN can give a metal moments that are too large, or that the real one lacks, and can choose the wrong order."], "values": {"mean_charges_e": {"Sc": 1.01, "Mg": -0.55, "Fe": -3.06}, "charges_of_unlike_sites_e": {"Sc1": 1.16, "Sc2": 0.83, "Sc3": 1.08}, "mean_basin_volumes_Å3": {"Sc": 16.9, "Mg": 24.7, "Fe": 35.8}, "electrons_outside_the_atoms_per_formula_unit": 0.42}, "structure": {"cell": {"a": 12.828}, "sites": [["Sc", "16e", 0.0959, 0.0959, 0.0959], ["Sc", "24f", 0.3076, 0, 0], ["Sc", "24g", 0.5654, 0.25, 0.25], ["Mg", "16e", 0.3315, 0.3315, 0.3315], ["Fe", "16e", 0.8899, 0.8899, 0.8899]], "relaxed_in": "r²SCAN", "starting_structure": "a guess, made by putting other elements into a known structure and scaling its cell"}, "ground_state": {"method": "r²SCAN", "program": "our DFT code", "energy_above_hull_meV_per_atom": 100, "magnetic_order": "ferrimagnetic"}, "notes_on_the_results": {"notes": ["The density has maxima away from the nuclei, whose 0.42 electrons per formula unit belong to no atom.", "The basins leave out 3% of the cell, where the density is under 0.001 electrons per bohr³ or belongs to no atom."]}, "run_times": {"this_property": ["Our DFT code, r²SCAN single point with Bader charges (24 atoms, 6×6×6 k-mesh, spin-polarised): 2.4 min on 16 vCPUs (Intel Xeon)."]}}